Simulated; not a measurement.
{"formula": "RbGaCl4", "space_group": "Pnma", "property": "band gap under pressure", "method": {"name": "r²SCAN+rVV10, from cells of slightly less and more volume with the shape and atoms relaxed, at 0 K", "program": "dft", "known_error": "In our tests of r²SCAN on nine mostly stiff crystals without moments, the gap's dE/d ln V was on average 1.0 eV from the measured one and its dE/dP 7 meV per GPa, though a soft crystal's error per GPa can be many times that."}, "notes": ["The remaining notes are on the crystal's structure and ground state.", "The gap of a halide in r²SCAN+rVV10 is typically 25 to 35% too narrow, by our tests."], "caution": "Some of these results are doubtful; see the notes after them.", "structure": {"cell": {"a": 10.961, "b": 6.985, "c": 9.237}, "sites": [["Rb", "4c", 0.1835, 0.25, 0.181], ["Ga", "4c", 0.0696, 0.25, 0.6892], ["Cl", "4c", 0.2321, 0.25, 0.5541], ["Cl", "4c", 0.4012, 0.25, 0.9349], ["Cl", "8d", 0.077, -0.0008, 0.8298]], "relaxed_in": "r²SCAN+rVV10", "starting_structure": "a measured one from the Crystallography Open Database"}, "values": {"gap_slope_with_pressure_meV_per_GPa": 44.2, "gap_slope_with_log_volume_eV": -0.66, "least_direct_gap_slope_with_log_volume_eV": -0.74, "hydrostatic_bulk_modulus_GPa": 14.9}, "ground_state": {"method": "r²SCAN+rVV10", "program": "dft", "energy_above_hull_meV_per_atom": 0, "band_gap_eV": 5.16, "magnetic_order": "none"}, "notes_on_the_results": {"notes": ["With 2% less and more volume (steps of 0.02 in ln V), and the shape and atoms relaxed, the pressure changes by +0.32 and −0.28 GPa, which is a bulk modulus of 14.9 GPa. Each 1% of volume changes a by 0.34%, b by 0.31% and c by 0.35%.", "The r²SCAN+rVV10 gap changes by +12 meV when squeezed and by −14 meV when stretched, so dE/d ln V is −0.66 eV and dE/dP is 44.2 meV per GPa.", "The least direct gap changes by +15 meV when squeezed and by −14 meV when stretched, so its dE/d ln V is −0.74 eV and its dE/dP is 49.6 meV per GPa.", "Its elastic constants didn't settle whether the structure is mechanically stable, and these results are for it with its symmetry kept.", "A slope of under 1 eV in the volume is within the method's error, so even its sign is unsure."]}, "run_times": {"this_property": ["r²SCAN+rVV10 relaxation in a fixed cell, 8 runs (24 atoms, 60 k-points): from 15 s (3 steps) to 36 s (5 steps) on 16 vCPUs (AMD EPYC), summing to 3.1 min.", "r²SCAN+rVV10 single point with band energies, 3 runs (24 atoms): from 12 s to 14 s (both of those: 16 k-points, bands at 33 k-points) on 16 vCPUs (AMD EPYC), summing to 38 s.", "Together these used 60 vCPU-minutes."]}}